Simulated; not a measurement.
{"formula": "HgVO3", "space_group": "P-1", "property": "lattice thermal conductivity", "of": {"temperature_K": 300}, "method": {"name": "the phonons' Boltzmann equation with three-phonon, four-phonon and isotope scattering, and wave-like tunnelling between branches, on forces from r²SCAN+rVV10", "program": "The DFT code, phono3py 4.13 and FourPhonon 1.3, with our own scripts for the force constants", "known_error": "In our test of r²SCAN+rVV10 near 300 K on 14 crystals of layers or chains, and none of molecules, it was typically a factor of 1.4 from the measured value, and mostly too high."}, "notes": ["The crystal is taken as perfectly ordered, and any mixing of its elements on one kind of site, as in a solid solution, would usually lower the conductivity, and greatly if their masses differ widely.", "The conductivity is a mean over directions, for the perfect lattice as it is at 0 K, whether or not that survives to this temperature.", "The force constants were fitted to the forces in 142 randomly displaced supercells, with Born charges found by perturbation theory with r²SCAN.", "Across weak bonds the value is the least sure: in three layered crystals, other random supercells moved it by 11 to 24%, and the ratio of the best direction to the worst by up to 37%.", "The strongest bonds set the cubic forces' share, which says little of a loosely held atom.", "The carriers' medians are weighted by the heat that each mode carries, and that of the free path needn't be the product of the other two. These medians follow whichever modes still carry the heat, so more scattering can raise them.", "The carriers' speed along a direction is only its part that way, and the figures that name no direction are of the mean.", "Branches are counted from the lowest at each wavevector.", "The phonons' mesh has 825 wavevectors, and a listed mode's share of the heat is that of all its equivalent wavevectors together. The modes nearest Γ also stand for the longer waves that the mesh misses, so their shares, and those of the lowest frequencies, depend on the mesh. The four-phonon rates are sampled at random, so the lifetime and share of a mode that is scattered mostly that way can be far off.", "Tunnelling between branches is in the conductivity, and is left out of the shares of the heat and of the medians.", "An element's sites are numbered in the order in which the structure lists them.", "Wavevectors q are in the reciprocal axes of the conventional cell.", "The values leave out spin–orbit coupling.", "The remaining notes are on the crystal's structure and ground state.", "In our tests on thirteen oxides of pentavalent V, the gap in r²SCAN was from 13% narrower than the measured one to 30% wider, and more often wider."], "caution": "The crystal's structure or ground state is in some doubt; see the notes after the results.", "values": {"conductivity_W_per_m_K": 2.1, "conductivity_by_axis_W_per_m_K": {"a": 3.5, "b": 1.3, "c": 1.7}, "principal_conductivities_W_per_m_K": [1.1, 1.6, 3.6], "isotopically_pure_conductivity_W_per_m_K": 2.1, "conductivity_in_100_nm_grains_W_per_m_K": 1.9, "conductivity_by_axis_within_one_100_nm_grain_W_per_m_K": {"a": 3.3, "b": 1.2, "c": 1.4}, "frequency_below_which_heat_is_carried_in_100_nm_grains_cm-1": {"50%": 110, "90%": 536}, "percent_of_heat_by_the_lowest_three_branches_in_100_nm_grains": 34, "lattice_thermal_diffusivity_mm2_per_s": 0.93, "isochoric_heat_capacity_MJ_per_m3_K": 2.26, "heat_carriers": {"median_free_path_nm": 3.8, "median_speed_km_per_s": 1.9, "median_lifetime_ps": 1.7, "percent_of_heat_capacity_that_carries_half_the_heat": 6.7}, "heat_carriers_along_the_best_direction": {"median_speed_km_per_s": 1.7, "median_lifetime_ps": 1.3, "percent_of_heat_capacity_that_carries_half_the_heat": 4.5}, "heat_carriers_along_the_worst_direction": {"median_speed_km_per_s": 1.0, "median_lifetime_ps": 8.3, "percent_of_heat_capacity_that_carries_half_the_heat": 0.79}, "frequency_below_which_heat_is_carried_cm-1": {"50%": 83, "90%": 494}, "percent_of_heat_by_frequency_cm-1": {"0 to 100": 54, "100 to 200": 15, "200 to 300": 7, "300 to 400": 12, "400 to 500": 3, "500 to 600": 3, "600 to 700": 3, "over 700": 4}, "percent_of_heat_by_branch": {"1": 11, "2": 15, "3": 14, "4": 3, "5": 2, "6": 4, "7 to 30": 50}, "modes_that_carry_the_most_heat": [{"branch": 3, "at": "q = (0, 0, 1/5)", "equivalent_wavevectors": 2, "frequency_cm-1": 29, "speed_km_per_s": 3.5, "lifetime_ps": 26, "percent_of_heat": 2.6}, {"branch": 3, "at": "q = (1/15, 0, −1/15)", "equivalent_wavevectors": 2, "frequency_cm-1": 25, "speed_km_per_s": 3.2, "lifetime_ps": 23, "percent_of_heat": 1.5}, {"branch": 3, "at": "q = (0, 1/11, 0)", "equivalent_wavevectors": 2, "frequency_cm-1": 17, "speed_km_per_s": 2.7, "lifetime_ps": 26, "percent_of_heat": 1.2}, {"branch": 2, "at": "q = (1/15, 0, −1/15)", "equivalent_wavevectors": 2, "frequency_cm-1": 14, "speed_km_per_s": 2.2, "lifetime_ps": 40, "percent_of_heat": 1.2}, {"branch": 2, "at": "q = (0, 0, 1/5)", "equivalent_wavevectors": 2, "frequency_cm-1": 17, "speed_km_per_s": 2.1, "lifetime_ps": 29, "percent_of_heat": 1.1}, {"branch": 2, "at": "q = (0, 1/11, 0)", "equivalent_wavevectors": 2, "frequency_cm-1": 15, "speed_km_per_s": 2.2, "lifetime_ps": 29, "percent_of_heat": 1.0}, {"branch": 1, "at": "q = (1/15, 0, −1/15)", "equivalent_wavevectors": 2, "frequency_cm-1": 10, "speed_km_per_s": 2.0, "lifetime_ps": 34, "percent_of_heat": 0.9}, {"branch": 1, "at": "q = (1/15, 0, 2/15)", "equivalent_wavevectors": 2, "frequency_cm-1": 14, "speed_km_per_s": 1.9, "lifetime_ps": 30, "percent_of_heat": 0.8}], "heat_capacity_weighted_anharmonic_linewidth_percent_of_frequency": 3.2, "cubic_forces_at_classical_thermal_displacements_percent_of_harmonic": 16, "four_phonon_percent_of_heat_carrying_phonons_scattering": 19, "tunnelling_percent_of_conductivity": 10}, "structure": {"cell": {"a": 3.565, "b": 4.663, "c": 8.658, "alpha": 92.25, "beta": 102.72, "gamma": 89.64}, "sites": [["Hg", "2i", 0.1402, 0.1843, 0.423], ["V", "2i", 0.327, 0.6233, 0.1355], ["O", "2i", 0.2003, 0.4814, 0.909], ["O", "2i", 0.3351, 0.9671, 0.1506], ["O", "2i", 0.4146, 0.5169, 0.3284]], "relaxed_in": "r²SCAN+rVV10", "starting_structure": "a calculated one from the Materials Project"}, "ground_state": {"method": "r²SCAN+rVV10", "program": "dft", "energy_above_hull_meV_per_atom": 0, "magnetic_order": "none"}, "notes_on_the_results": {"notes": ["The direction of the lowest principal value lies 35° from the normal to a and c.", "The conductivity would be 25% higher without four-phonon scattering, and 2% lower in the relaxation-time approximation.", "Our own correction for the longest sound waves, which phono3py's mesh samples poorly, gives 7% of the conductivity.", "The grains' walls are taken to scatter every phonon. The conductivity in grains includes 0.22 W/(m K) of tunnelling, which was calculated again with the walls' scattering added to the modes' widths. The values by axis within one grain include tunnelling.", "Tunnelling isn't calculated again for the mean values without four-phonon scattering and with one isotope of each element, but is held at 0.21 W/(m K).", "By the fitted force constants, the lowest optical mode at Γ is 46 cm⁻¹, with 36% of its kinetic energy on V, 33% on Hg and 32% on O (12% on O2 and 11% on O1); and the lowest mode of the waves that double the cell, at q = (0, 0, 1/2), is 22 cm⁻¹, moving the atoms mostly along a, with 48% of its kinetic energy on V and 46% on O (16% on O3 and 15% on O2). Under 40 cm⁻¹ the fit can be off by tens of cm⁻¹, and can hide a weak instability. A mode can be low because its atoms are heavy, so these shares needn't show which atom is held most loosely.", "A separate calculation of its harmonic spectrum, by frozen waves, found no imaginary mode at its own wavevectors.", "The remaining notes are on the crystal's structure and ground state.", "Learned potentials relaxed some other structures of this formula and put them higher, and DFT didn't calculate them, so one may still be lower."]}, "run_times": {"this_property": ["Drawing of randomly displaced supercells: 2 s on 4 vCPUs (Intel Xeon).", "r²SCAN+rVV10 single point, 74 runs: from 6 s (50 atoms, 6 k-points) to 20 s (50 atoms, 2×2×2 k-mesh) on 16 vCPUs (AMD EPYC), summing to 16 min.", "r²SCAN+rVV10 single point, 72 runs: from 14 s (30 atoms, 8 k-points) to 30 s (40 atoms, 8 k-points) on 4 vCPUs (AMD EPYC), summing to 25 min.", "r²SCAN DFPT permittivity and Born charges with their ground state (10 atoms, 120 k-points, further k-points of its own for the field's response): 16 s on 16 vCPUs (AMD EPYC).", "phono3py and FourPhonon, phonon Boltzmann transport with three-phonon scattering and randomly sampled four-phonon processes, after a fit of force constants to given forces (10 atoms, 825 three-phonon q-points): 5.3 min on 16 vCPUs (Intel Xeon).", "Together these used 7.5 vCPU-hours."]}}